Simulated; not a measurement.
{"formula": "Zr6AgIn5", "space_group": "Cmmm", "property": "Bader charges", "method": {"name": "r²SCAN, with Bader's analysis of the density", "program": "our DFT code", "known_error": "In our tests on over 100 crystals, our DFT code's and VASP's mean charges of an element differed by 0.01 e in the median, and by about 0.3 e at most, in perchlorates, where our DFT code's match a calculation with all the electrons."}, "notes": ["A Bader charge is not an oxidation state: in a salt it's usually smaller, and in an alloy it also counts how the atoms share the space.", "Our own script averages the atoms' charges, and gives any maximum of the density on a bond between two like atoms of a non-metal or metalloid to those atoms.", "Electrons between the atoms, as in an electride, count as an atom's unless the density has a maximum there."], "structure": {"cell": {"a": 4.428, "b": 13.326, "c": 8.772}, "sites": [["Zr", "4k", 0, 0, 0.2497], ["Zr", "8n", 0, 0.3334, 0.2472], ["Ag", "2b", 0.5, 0, 0], ["In", "2c", 0.5, 0, 0.5], ["In", "4i", 0, 0.1616, 0], ["In", "4j", 0, 0.1671, 0.5]], "relaxed_in": "r²SCAN", "starting_structure": "a calculated one from the Alexandria database"}, "values": {"mean_charges_e": {"Zr": 0.91, "Ag": -1.06, "In": -0.88}, "mean_basin_volumes_Å3": {"Zr": 18.1, "Ag": 23.5, "In": 25.3}}, "ground_state": {"method": "r²SCAN", "program": "our DFT code", "energy_above_hull_meV_per_atom": 13, "magnetic_order": "none"}, "run_times": {"this_property": ["Our DFT code, r²SCAN single point with Bader charges (12 atoms, 400 k-points): 15 s on 16 vCPUs (AMD EPYC)."]}}